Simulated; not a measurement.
{"conductor": "Mo (bcc)", "grain_boundary": "asymmetric 52.2° boundary (3 -4 0)/(2 -11 10) (Σ75)", "guest": "N", "series": ["N at the asymmetric 52.2° boundary (3 -4 0)/(2 -11 10) (Σ75) of Mo (bcc)", "5.37 guests per nm² at the asymmetric 52.2° boundary (3 -4 0)/(2 -11 10) (Σ75) of Mo (bcc)"], "method_of_the_energies": "Plane-wave PAW DFT in our DFT code, at 0 K, without vibrations or spin–orbit coupling. The periodic cell has 310 atoms, and two boundaries about 16 Å apart, which an inversion makes alike. r²SCAN relaxed its atoms (to 0.015 eV/Å, on a coarser mesh, and without the program's test for saddles) and its third vector. The energies are single points on a mesh of 14 k-points in the whole zone, in a single layer along the normal, with a Gaussian smearing of 0.15 eV extrapolated to none, and with the search for lower electronic states on. Those in PBEsol and RPBE are on r²SCAN's structures, scaled evenly to each method's own bulk volume. The plane waves fade out smoothly around 540 eV in r²SCAN, 510 eV in PBEsol and 510 eV in RPBE. The segregation energy is the mean cost of moving a guest to the boundary from the perfect crystal, so a negative one favours the boundary. In the perfect crystal the guest has the lowest of 2 forms that r²SCAN relaxed, in holes that a learned potential proposed or in an atom's place. That cell is fixed, and has 144 sites and 64 k-points. Any of the host's atoms that are gained or lost count at the bulk's energy. The clean boundary has the same cutoffs and k-points.", "method_of_the_resistance": "Landauer transmission at zero bias between two semi-infinite perfect crystals, from plane-wave PAW DFT in our DFT code, in r²SCAN, PBEsol and LAK (the meta-GGA of Lebeda, Aschebrock and Kümmel), all on one structure. The junction's potential comes from a slab of 444 atoms, with about 15 Å or more of each crystal, k-points that span 38 Å or more, a Gaussian smearing of 0.1 eV and no search for lower electronic states. Each crystal's potential comes from a bulk run of its own. The plane waves fade out smoothly around 540 eV in r²SCAN, 510 eV in PBEsol and 570 eV in LAK. The conductance per area, G, is averaged over the electrons' energies at 300 K, with the atoms at rest, and is summed over 32 inequivalent k-points in r²SCAN, on a fixed mesh of 10×6. With G₁ and G₂ the perfect crystals' ballistic conductances, the specific resistance is 1/G − (1/G₁ + 1/G₂)/2, a formula that takes the arriving electrons' directions to be randomised. 1 fΩ m² is 10⁻¹⁵ Ω m². The junction is one boundary of the periodic cell, cut midway to the next on each side, and not relaxed again. The program's second, refined self-consistent run was left out.", "structure_found_by": "The clean boundary is the lowest that r²SCAN relaxed after a search on learned potentials. Each of its repeats was given 8 guests. 2 independent searches, and one more from their best, made 3,922 trials on the learned NEP89 and PET-MAD-XS, many with annealing, that varied the guests' places and the host's atoms. The learned PET-MAD ranked the best, and another learned potential annealed the lowest again. r²SCAN relaxed 11 candidates, and this is the lowest that ended soundly, as the relaxation's mesh ranked them. No larger repeat was tried, and the search kept the boundary to a layer about 10 Å thick. The host could rebuild, so the added resistance includes any change of the host's own form, and the segregation energy any gain that the clean boundary's search had missed.", "tests": "For three lone O and C atoms at such boundaries in Ru and Cu, finer meshes at the boundary changed the segregation energy by at most 0.025 eV (2.5%). A finer sum over k-points, with 15 Å of each crystal in place of 11, changed the added resistance by at most 3% of itself. Thicker grains weren't tested with a guest. Without one, grains about 1.7 times as thick changed the resistance by 7% in MoSi2, by 4% in Cu and by under 2% in seven other conductors. On 15 ordered grain boundaries in 11 conductors, 25 Å of each crystal in the slab changed the resistance by at most 0.5%. As a second code, SIESTA with TBtrans repeated 21 of our smaller general boundaries and faults in PBEsol, on the same structures and by the same formula. Of those, 9 had guests, and all were drawn at random. Our DFT code's whole resistance differed from SIESTA's by a median 0.9%, and by at most 19%.", "lab_check": "We found no usable measurement of what a known amount of an impurity adds to a boundary's resistance. On elemental metals' clean boundaries this method missed its lab check, as in earlier studies, since real polycrystals resisted up to several times as much. These energies haven't been compared with measurements.", "geometry": {"chosen": "At random, from the boundaries with unlike planes on the two sides that fit a small periodic cell, are turned by over 15° and lie over 10° from a symmetric one, leaving out those near Σ3 to Σ11. It stands for a general boundary, but isn't a draw from a real film's.", "lower grain": {"plane": "(3 -4 0)", "along_x": "[0 0 -1]"}, "upper grain": {"plane": "(2 -11 10)", "along_x": "[-1 -2 -2]"}, "disorientation_deg": 52.2, "that_smallest_equivalent_rotation's_axis_from_the_boundary's_normal_deg": 90, "sigma": 75, "largest_strain_of_either_grain_in_the_plane_percent": 0.0, "r²SCAN_lattice_constants_A": [3.151, 3.151, 3.151]}, "guests_per_nm2": 5.37, "segregation_energy_eV": {"r²SCAN": -1.91, "PBEsol": -1.91, "RPBE": -1.78}, "resistance": {"r²SCAN": {"specific_resistance_fOhm_m2": 1.16, "conductance_per_fOhm_m2": 0.4973, "perfect_crystal's_ballistic_conductance_per_fOhm_m2": {"lower grain": 1.19, "upper grain": 1.17}, "percent_of_channels_reflected": {"lower grain": 58.1, "upper grain": 57.4}, "percent_that_must_reflect_for_want_of_a_channel_at_the_same_wavevector_of_this_cell": {"lower grain": 6.0, "upper grain": 4.0}, "change_in_the_resistance_on_every_other_k_point_percent": 0.7}, "PBEsol": {"specific_resistance_fOhm_m2": 1.1, "conductance_per_fOhm_m2": 0.5202, "perfect_crystal's_ballistic_conductance_per_fOhm_m2": {"lower grain": 1.22, "upper grain": 1.21}, "percent_of_channels_reflected": {"lower grain": 57.5, "upper grain": 56.9}, "percent_that_must_reflect_for_want_of_a_channel_at_the_same_wavevector_of_this_cell": {"lower grain": 5.0, "upper grain": 4.0}, "change_in_the_resistance_on_every_other_k_point_percent": 0.9}, "LAK": {"specific_resistance_fOhm_m2": 1.24, "conductance_per_fOhm_m2": 0.4713, "perfect_crystal's_ballistic_conductance_per_fOhm_m2": {"lower grain": 1.15, "upper grain": 1.13}, "percent_of_channels_reflected": {"lower grain": 58.9, "upper grain": 58.2}, "percent_that_must_reflect_for_want_of_a_channel_at_the_same_wavevector_of_this_cell": {"lower grain": 6.0, "upper grain": 4.0}, "change_in_the_resistance_on_every_other_k_point_percent": 0.4}}, "its_range_across_methods_as_percent_of_their_mean": 12.2, "resistivity_that_one_such_boundary_across_a_line_every_10_nm_would_add_uOhm_cm": {"r²SCAN": 11.6, "PBEsol": 11.0, "LAK": 12.4}, "the_clean_boundary": {"r²SCAN_energy_J_m2": 2.03, "specific_resistance_fOhm_m2": {"r²SCAN": 0.945, "PBEsol": 0.906, "LAK": 0.999}}, "added_resistance": {"fOhm_m2": {"r²SCAN": 0.217, "PBEsol": 0.194, "LAK": 0.243}, "as_percent_of_the_clean": {"r²SCAN": 23.0, "PBEsol": 21.4, "LAK": 24.3}, "agreement": "Every method has the resistance rise.", "fOhm_m2_on_every_other_k_point": {"r²SCAN": 0.228, "PBEsol": 0.204, "LAK": 0.251}}, "the_boundary": {"about": "In r²SCAN, against the perfect crystal with as many atoms. An atom is disturbed if its dozen or so nearest neighbours lie, as a root mean square, over 0.27 Å from their places on either side. Those counts, the distances and the holes are of the host's atoms alone. A guest's neighbours reach to 1.25 times its shortest bond to another element, allowing for the atoms' sizes.", "guests": [{"height_over_the_boundary's_plane_A": 0.8, "neighbours_A": [["Mo", 2.07], ["Mo", 2.08], ["Mo", 2.11], ["Mo", 2.18], ["Mo", 2.24], ["Mo", 2.29]], "Voronoi_volume_A3": 9.9, "Bader_charge_e": -1.48}, {"height_over_the_boundary's_plane_A": -0.7, "neighbours_A": [["Mo", 2.06], ["Mo", 2.1], ["Mo", 2.1], ["Mo", 2.1], ["Mo", 2.16], ["Mo", 2.23]], "Voronoi_volume_A3": 9.9, "Bader_charge_e": -1.55}, {"height_over_the_boundary's_plane_A": 0.6, "neighbours_A": [["Mo", 2.04], ["Mo", 2.07], ["Mo", 2.1], ["Mo", 2.11], ["Mo", 2.12], ["Mo", 2.45]], "Voronoi_volume_A3": 9.8, "Bader_charge_e": -1.49}, {"height_over_the_boundary's_plane_A": -0.6, "neighbours_A": [["Mo", 2.06], ["Mo", 2.07], ["Mo", 2.09], ["Mo", 2.11], ["Mo", 2.12], ["Mo", 2.15]], "Voronoi_volume_A3": 9.3, "Bader_charge_e": -1.56}, {"height_over_the_boundary's_plane_A": -0.1, "neighbours_A": [["Mo", 2.05], ["Mo", 2.06], ["Mo", 2.06], ["Mo", 2.1], ["Mo", 2.51]], "Voronoi_volume_A3": 10.3, "Bader_charge_e": -1.35}, {"height_over_the_boundary's_plane_A": 1.3, "neighbours_A": [["Mo", 2.03], ["Mo", 2.06], ["Mo", 2.09], ["Mo", 2.11], ["Mo", 2.21], ["Mo", 2.22]], "Voronoi_volume_A3": 10.2, "Bader_charge_e": -1.54}, {"height_over_the_boundary's_plane_A": 1.0, "neighbours_A": [["Mo", 2.03], ["Mo", 2.06], ["Mo", 2.09], ["Mo", 2.13], ["Mo", 2.15]], "Voronoi_volume_A3": 10.2, "Bader_charge_e": -1.43}, {"height_over_the_boundary's_plane_A": 0.0, "neighbours_A": [["Mo", 1.98], ["Mo", 1.99], ["Mo", 2.07], ["Mo", 2.15], ["Mo", 2.19]], "Voronoi_volume_A3": 11.7, "Bader_charge_e": -1.46}], "the_guest_in_the_bulk": {"sort": "an added atom", "neighbours_A": [["Mo", 1.94], ["Mo", 1.94], ["Mo", 2.18], ["Mo", 2.18], ["Mo", 2.18], ["Mo", 2.18]], "Voronoi_volume_A3": 9.2, "Bader_charge_e": -1.55}, "with_the_guests": {"repeat's_area_A2": 148.9, "excess_volume_A3_per_A2": 0.42, "disturbed_atoms_per_nm2": 33.6, "thickness_of_their_layer_A": 6.3, "change_in_pairs_within_3.8_A_per_nm2": {"Mo–Mo": -15.4}, "shortest_distances_A": {"Mo–Mo": {"here": 2.45, "in_the_bulk": 2.73}}, "roomiest_hole's_distance_to_its_atoms_A": {"here": 2.26, "in_the_bulk": 1.76}}, "clean": {"repeat's_area_A2": 148.9, "excess_volume_A3_per_A2": 0.23, "disturbed_atoms_per_nm2": 31.6, "thickness_of_their_layer_A": 5.2, "change_in_pairs_within_3.8_A_per_nm2": {"Mo–Mo": -7.4}, "shortest_distances_A": {"Mo–Mo": {"here": 2.39, "in_the_bulk": 2.73}}, "roomiest_hole's_distance_to_its_atoms_A": {"here": 2.23, "in_the_bulk": 1.76}}}, "structure": {"repeat_in_the_plane_A": [[9.4523, 0.0, 0.0], [-3.1508, 15.7539, 0.0]], "lower_crystal": {"fills_the_heights_below_A": -0.158, "vectors_A": [[-3.1508, 0.0, 0.0], [0.0, -15.7539, 0.0], [1.5754, -2.2055, 0.3151]], "atoms_A": [["Mo", 4.726, 7.877, 0.0]]}, "atoms_between_A": [["Mo", 4.724, 7.878, -0.008], ["Mo", -1.575, 7.877, 0.0], ["Mo", 1.578, 7.875, 0.008], ["Mo", 6.328, 5.672, 0.307], ["Mo", 3.177, 5.673, 0.309], ["Mo", 0.029, 5.671, 0.322], ["Mo", 4.762, 3.467, 0.622], ["Mo", 7.913, 3.463, 0.626], ["Mo", 1.611, 3.468, 0.627], ["Mo", 6.318, 1.255, 0.937], ["Mo", 0.016, 1.252, 0.946], ["Mo", 3.166, 1.255, 0.948], ["Mo", 4.702, 14.811, 1.254], ["Mo", -1.587, 14.804, 1.271], ["Mo", 1.557, 14.805, 1.278], ["Mo", 6.259, 12.614, 1.563], ["Mo", -0.039, 12.614, 1.581], ["Mo", 3.103, 12.607, 1.584], ["Mo", -1.613, 10.407, 1.879], ["Mo", 4.686, 10.403, 1.883], ["Mo", 1.541, 10.394, 1.897], ["Mo", 6.297, 8.183, 2.188], ["Mo", 0.009, 8.18, 2.202], ["Mo", 3.148, 8.174, 2.216], ["Mo", 7.923, 5.978, 2.514], ["Mo", 4.761, 5.99, 2.532], ["Mo", 1.613, 5.973, 2.538], ["Mo", 6.364, 3.805, 2.82], ["Mo", 3.201, 3.811, 2.83], ["Mo", 0.058, 3.795, 2.833], ["Mo", 1.6, 1.593, 3.119], ["Mo", 4.756, 1.567, 3.126], ["Mo", 7.911, 1.57, 3.132], ["Mo", 6.255, 15.108, 3.487], ["Mo", 3.093, 15.115, 3.505], ["Mo", -0.033, 15.102, 3.513], ["Mo", 4.631, 12.94, 3.754], ["Mo", -1.641, 12.933, 3.802], ["Mo", 1.481, 12.934, 3.823], ["Mo", 6.213, 10.742, 4.047], ["Mo", -0.085, 10.743, 4.065], ["Mo", 3.064, 10.703, 4.099], ["Mo", -1.582, 8.478, 4.308], ["Mo", 4.7, 8.52, 4.384], ["Mo", 1.618, 8.441, 4.416], ["Mo", 6.406, 6.282, 4.775], ["Mo", 0.107, 6.241, 4.808], ["Mo", 3.228, 6.309, 4.838], ["Mo", 4.859, 4.108, 5.012], ["Mo", 8.023, 4.14, 5.058], ["Mo", 1.696, 4.115, 5.084], ["Mo", 3.257, 1.907, 5.235], ["Mo", 6.417, 1.922, 5.237], ["Mo", 0.093, 1.887, 5.279], ["Mo", -1.654, 15.504, 5.64], ["Mo", 4.611, 15.395, 5.725], ["Mo", 1.52, 15.491, 5.821], ["Mo", 6.108, 13.245, 5.978], ["Mo", 2.93, 13.254, 6.094], ["Mo", 1.396, 10.887, 6.164], ["Mo", 4.542, 11.162, 6.218], ["Mo", -0.24, 13.286, 6.261], ["Mo", -1.744, 10.999, 6.269], ["Mo", -0.132, 8.717, 6.353], ["Mo", 6.236, 8.81, 6.393], ["Mo", 4.879, 6.574, 6.873], ["Mo", 3.17, 8.792, 6.884], ["N", -1.945, 14.175, 7.241], ["Mo", 3.415, 4.288, 7.288], ["Mo", 6.579, 4.399, 7.324], ["Mo", 1.745, 6.442, 7.329], ["Mo", 5.05, 2.135, 7.344], ["Mo", 8.107, 2.098, 7.353], ["Mo", 1.935, 2.017, 7.369], ["Mo", 0.248, 4.227, 7.378], ["N", 1.372, 12.55, 7.398], ["Mo", 8.104, 6.625, 7.457], ["N", 4.944, 8.347, 7.919], ["N", 4.865, 0.248, 7.946], ["Mo", 5.982, 15.421, 7.982], ["Mo", 1.026, 9.061, 8.48], ["Mo", 5.183, 10.302, 8.507], ["Mo", -1.63, 9.527, 8.52], ["Mo", 2.671, 11.307, 8.525], ["N", 5.216, 5.35, 8.556], ["Mo", 4.336, 13.403, 8.559], ["Mo", 6.848, 12.533, 8.598], ["Mo", 1.574, 14.161, 8.669], ["Mo", -0.071, 11.772, 8.686], ["N", 2.622, 7.776, 8.808], ["Mo", -1.039, 14.797, 8.981], ["N", 7.095, 7.555, 8.992], ["Mo", 6.433, 0.511, 9.264], ["N", 8.374, 1.1, 9.304], ["Mo", 3.544, 1.167, 9.379], ["Mo", 0.795, 1.918, 9.592], ["Mo", 4.971, 3.55, 9.648], ["Mo", 7.6, 3.035, 9.664], ["Mo", 2.315, 4.156, 9.699], ["Mo", 3.903, 6.385, 9.732], ["Mo", -0.169, 5.013, 9.858], ["Mo", 6.698, 5.765, 9.989], ["Mo", 5.713, 8.513, 10.304], ["Mo", 1.365, 7.07, 10.306], ["Mo", 3.117, 9.292, 10.455], ["Mo", -1.025, 7.87, 10.496], ["Mo", 0.464, 10.134, 10.733], ["Mo", -2.178, 10.832, 10.754], ["Mo", 4.692, 11.558, 10.79], ["Mo", 2.079, 12.308, 10.907], ["Mo", -0.567, 13.053, 10.975], ["Mo", 6.251, 13.798, 11.009], ["Mo", 3.612, 14.462, 11.164], ["Mo", 1.021, 15.215, 11.322], ["Mo", 1.509, 0.181, 11.47], ["Mo", 8.3, 0.936, 11.521], ["Mo", 5.657, 1.669, 11.645], ["Mo", 3.02, 2.404, 11.766], ["Mo", 0.385, 3.161, 11.902], ["Mo", 7.191, 3.904, 12.016], ["Mo", 4.569, 4.637, 12.029], ["Mo", 1.99, 5.344, 12.178], ["Mo", -0.653, 6.067, 12.369], ["Mo", 6.173, 6.823, 12.4], ["Mo", 3.585, 7.558, 12.45], ["Mo", 1.001, 8.307, 12.673], ["Mo", -1.687, 9.045, 12.742], ["Mo", 5.163, 9.758, 12.784], ["Mo", 2.587, 10.506, 12.914], ["Mo", -0.063, 11.261, 13.033], ["Mo", 6.761, 12.009, 13.103], ["Mo", 4.148, 12.721, 13.194], ["Mo", 1.521, 13.452, 13.321], ["Mo", -1.116, 14.189, 13.419], ["Mo", 5.69, 14.923, 13.507], ["Mo", 3.071, 15.655, 13.631], ["Mo", 3.584, 0.631, 13.751], ["Mo", 0.941, 1.359, 13.866], ["Mo", 7.759, 2.087, 13.967], ["Mo", 5.124, 2.83, 14.077], ["Mo", 2.518, 3.563, 14.176], ["Mo", -0.113, 4.296, 14.302], ["Mo", 6.69, 5.035, 14.404], ["Mo", 4.089, 5.778, 14.487], ["Mo", 1.49, 6.508, 14.604], ["Mo", -1.151, 7.25, 14.713], ["Mo", 5.673, 7.993, 14.811], ["Mo", 3.086, 8.728, 14.916], ["Mo", 0.452, 9.471, 15.021], ["Mo", 7.267, 10.208, 15.12], ["Mo", 4.665, 10.943, 15.213], ["Mo", 2.045, 11.677, 15.319], ["Mo", -0.596, 12.415, 15.432], ["Mo", 6.227, 13.145, 15.527], ["Mo", 3.602, 13.874, 15.636], ["Mo", 0.972, 14.612, 15.743], ["Mo", -1.666, 15.341, 15.856]], "upper_crystal": {"fills_the_heights_above_A": 15.908, "vectors_A": [[-9.4523, 0.0, 0.0], [3.1508, -15.7539, 0.0], [-2.6256, 0.7352, 0.105]], "atoms_A": [["Mo", 1.485, -0.413, 15.856]]}}, "run_times": ["search for the boundary's low forms, on the learned potentials NEP89, PET-MAD-XS and PET-MAD, 3 runs: 4,697 to 4,746 s each on 32 vCPUs (AMD EPYC).", "anneals by molecular dynamics, and relaxations with a learned potential, and not DFT (310 atoms): 829 s on one shared H100.", "r²SCAN relaxation of a form of the boundary, in our DFT code, 11 runs (310 atoms): 26 to 36 s each on one H100.", "r²SCAN single points of the grains' perfect crystals, in our DFT code, 2 runs (1 atoms): 7 to 11 s each on one H200.", "r²SCAN relaxation of the clean boundary, in our DFT code (294 atoms): 13 s on one H200.", "relaxations of the guest in the perfect crystal's holes, on the learned potential PET-MAD (145 atoms): 68 s on 32 vCPUs (AMD EPYC).", "r²SCAN relaxation of the guest in the perfect crystal, in our DFT code, 2 runs (144 to 145 atoms): 19 to 27 s each on one H200.", "r²SCAN single point of the perfect supercell, in our DFT code, 2 runs (144 atoms): 8 to 79 s each on one H200.", "r²SCAN single point of the guest in the perfect crystal, in our DFT code (145 atoms): 93 s on one H200.", "PBEsol relaxation of the bulk, in our DFT code (1 atoms): 7 s on 16 vCPUs (AMD EPYC).", "PBEsol single point of the guest in the perfect crystal, in our DFT code (145 atoms): 67 s on one H200.", "PBEsol single point of the perfect supercell, in our DFT code (144 atoms): 38 s on one H200.", "RPBE relaxation of the bulk, in our DFT code (1 atoms): 9 s on 16 vCPUs (AMD EPYC).", "RPBE single point of the guest in the perfect crystal, in our DFT code (145 atoms): 68 s on one H200.", "RPBE single point of the perfect supercell, in our DFT code (144 atoms): 38 s on one H200.", "r²SCAN single point of the bicrystal with its guests, in our DFT code (310 atoms): 194 s on one H100.", "PBEsol single point of the bicrystal with its guests, in our DFT code (310 atoms): 116 s on one H100.", "PBEsol single points of the grains' perfect crystals, in our DFT code (1 atoms): 12 s on one H200.", "RPBE single point of the bicrystal with its guests, in our DFT code (310 atoms): 124 s on one H100.", "RPBE single points of the grains' perfect crystals, in our DFT code (1 atoms): 12 s on one H200.", "r²SCAN single point of the bicrystal, in our DFT code (294 atoms): 154 s on one H200.", "PBEsol single point of the bicrystal, in our DFT code (294 atoms): 83 s on one H200.", "RPBE single point of the bicrystal, in our DFT code (294 atoms): 97 s on one H100.", "r²SCAN transmission in our DFT code (444 atoms): 876 s on one H100.", "PBEsol transmission in our DFT code (444 atoms): 788 s on one H100.", "LAK transmission in our DFT code (444 atoms): 1,050 s on one H100.", "r²SCAN transmission in our DFT code (436 atoms): 521 s on one H200.", "PBEsol transmission in our DFT code (436 atoms): 451 s on one H200.", "LAK transmission in our DFT code (436 atoms): 591 s on one H200.", "r²SCAN relaxation of the boundary with its guests taken out again, in our DFT code (294 atoms): 39 s on one H100."]}